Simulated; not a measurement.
{"formula": "RaSc2F8", "space_group": "C2/m", "property": "refractive index and optical absorption", "method": {"name": "r²SCAN by independent particles, moved to HSE06's gap, without excitons, local fields, phonons or spin–orbit coupling", "program": "dft", "known_error": "In our tests on 54 crystals with direct gaps over 1.2 eV, it missed the refractive index measured below the gap by 3% on average, while Abbe numbers were about a quarter too high, and absorption near the edge was often only half the measured."}, "notes": ["The onsets rest on HSE06's gap, which is too narrow in such halides, and leave out excitons, which lower a real edge and so take back part of that error. In our tests on five, that gap lay from 1.5 eV under the measured edge of absorption to 0.3 above it.", "Coordinates of k are in the reciprocal axes of the conventional cell.", "The remaining notes are on the crystal's structure and ground state.", "Nearly all the compounds of Ra from which the hull is built are copies of like elements' compounds, so a missing competing phase is likelier than usual.", "The gap of a halide in r²SCAN is typically 25 to 35% too narrow, by our tests."], "caution": "The crystal's structure or ground state is in some doubt; see the notes after the results.", "values": {"refractive_index_at_long_wavelengths": 1.6, "electronic_permittivity": 2.56, "refractive_index_at_589_nm": 1.61, "refractive_index_at_589_nm_by_polarisation": {"at 32° from c": 1.6, "at 25° from a": 1.61, "along b": 1.62}, "birefringence_at_long_wavelengths": 0.019, "birefringence_at_589_nm": 0.02, "abbe_number": 82, "onset_of_direct_absorption_at_1_per_μm_eV": 8.15, "onset_above_band_gap_eV": 0.21, "onset_of_direct_absorption_at_10_per_μm_eV": 8.85, "direct_absorption_at_589_nm_per_μm": 0, "efficiency_of_an_ideal_solar_cell_0.5_μm_thick_by_direct_absorption_percent": 0.0}, "structure": {"cell": {"a": 6.631, "b": 10.263, "c": 4.142, "beta": 97.11}, "sites": [["Ra", "2a", 0, 0, 0], ["Sc", "4h", 0, 0.328, 0.5], ["F", "4g", 0, 0.2743, 0], ["F", "4i", 0.41, 0, 0.241], ["F", "8j", 0.1897, 0.145, 0.5513]], "relaxed_in": "r²SCAN", "starting_structure": "a guess, made by putting other elements into another crystal's structure, with its cell estimated from like compounds, by learned potentials and a fit to DFT's volumes"}, "ground_state": {"method": "r²SCAN", "program": "dft", "energy_above_hull_meV_per_atom": 11, "magnetic_order": "none"}, "notes_on_the_results": {"notes": ["Every transition is moved up by 1.84 eV, which makes the least direct gap 7.94 eV, as in HSE06. That is also its band gap, to within 0.02 eV.", "The transition across r²SCAN's least direct gap, at the zone-boundary point k = (0, 1, 0), is forbidden or nearly so: its Kane energy 2|p|²/m is under 0.01 eV. The first transition at that point whose mean Kane energy is 1 eV or more lies 1.66 eV higher.", "Some polarisation reaches 1 per μm at 8.08 eV, and at 8.48 eV all of them do, a spread of 0.40 eV. The first polarisation lies along b and the last at 20° from a, 90° apart. In between, the strongest absorption falls back to 1.5 per μm, at 8.30 eV.", "Up to 15 eV, the mean ε₂, smoothed by 0.1 eV, has a peak of 3.7 at 10.7 eV.", "The remaining notes are on the crystal's structure and ground state.", "The crystal lies 11 meV per atom above another structure of this formula, one built by analogy with a form of BaSc₂F₈, in space group C2."]}, "run_times": {"this_property": ["HSE06 single point with band energies (11 atoms, 36 k-points, bands at 5 k-points): 6 s on 16 vCPUs (AMD EPYC).", "r²SCAN single point with independent-particle optics, 2 runs (11 atoms, 144 k-points): 33 s (1 k-point for the optics, 38 empty bands) and 5.9 min (49 empty bands, k·p interpolation between the k-points) on 4 vCPUs (Intel Xeon).", "Together these used 27 vCPU-minutes."]}}